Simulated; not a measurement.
{"formula": "Y5Co2Pd", "space_group": "I4/mcm", "property": "Bader charges", "method": {"name": "r²SCAN, with Bader's analysis of the density", "program": "our DFT code", "known_error": "In our tests on over 100 crystals, our DFT code's and VASP's mean charges of an element differed by 0.01 e in the median, and by about 0.3 e at most, in perchlorates, where our DFT code's match a calculation with all the electrons."}, "notes": ["Sites are numbered by element in the order of the structure's list, and are given only where an element's atoms differ by 0.05 e or more.", "A Bader charge is not an oxidation state: in a salt it's usually smaller, and in an alloy it also counts how the atoms share the space.", "Our own script averages the atoms' charges, and gives any maximum of the density on a bond between two like atoms of a non-metal or metalloid to those atoms.", "Electrons between the atoms, as in an electride, count as an atom's unless the density has a maximum there.", "The remaining notes are on the crystal's structure and ground state.", "r²SCAN puts the magnetic metals Cr, Fe and Co too low in energy beside many of their compounds, so one that has been made can seem unstable, most of all where that element is among its competing phases.", "r²SCAN can give a metal moments that are too large, or that the real one lacks, and can choose the wrong order."], "caution": "The crystal's structure or ground state is in some doubt; see the notes after the results.", "values": {"mean_charges_e": {"Y": 1.32, "Co": -1.95, "Pd": -2.68}, "charges_of_unlike_sites_e": {"Y1": 1.22, "Y2": 1.34}, "mean_basin_volumes_Å3": {"Y": 19.2, "Co": 26.4, "Pd": 39.5}}, "structure": {"cell": {"a": 7.211, "c": 14.474}, "sites": [["Y", "4c", 0, 0, 0], ["Y", "16l", 0.1752, 0.6752, 0.1409], ["Co", "8h", 0.392, 0.892, 0], ["Pd", "4a", 0, 0, 0.25]], "relaxed_in": "r²SCAN", "starting_structure": "a calculated one from the Alexandria database"}, "ground_state": {"method": "r²SCAN", "program": "our DFT code", "energy_above_hull_meV_per_atom": 36, "magnetic_order": "antiferromagnetic"}, "notes_on_the_results": {"notes": ["The remaining notes are on the crystal's structure and ground state.", "In its magnetic order, a distortion strains the crystal by up to 0.6%, which is averaged out in the structure that is given."]}, "run_times": {"this_property": ["Our DFT code, r²SCAN single point with Bader charges, with its SCF unconverged (32 atoms, 128 k-points, spin-polarised): 15 min on 16 vCPUs (AMD EPYC).", "Our DFT code, r²SCAN single point with Bader charges (32 atoms, 128 k-points, spin-polarised): 28 min on 32 vCPUs (Intel Xeon).", "Together these used 19 vCPU-hours."]}}